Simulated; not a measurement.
{"formula": "Ba2MgPt4Zn3", "space_group": "P-4m2", "property": "relaxed structure and formation energy", "method": {"name": "r²SCAN", "program": "our DFT code", "known_error": "On alloys and other crystals with few anions or none in our tests, it missed measured formation enthalpies by 0.05 eV per atom and volumes by 1.5% on average. Its competing phases and elements may have used any of our builds. Put on one zero, their energies agreed within 0.13 meV per atom in nine of ten, but about one magnetic run in fifty ended in another state."}, "notes": ["A learned potential took the relaxation's first steps, and DFT finished it. No distortion of lower symmetry was looked for, except any that an order of spins or orbitals brings, so the crystal may be unstable against one.", "The values with spin–orbit coupling rest on a further run, with no atom moved. All the others leave it out. In our tests on six compounds, our DFT code and VASP differed by 0.01 eV per atom on average in the coupling's effect on the formation energy.", "The hull is built from a list of measured and predicted phases of these elements, in the same method. Most of those were relaxed by a learned potential and then loosely by DFT, which in a few left the potential's cell as it was.", "In our tests the cohesive energies of 22 transition metals missed by 0.4 eV per atom on average, and a compound carries its elements' errors in proportion.", "The states at the Fermi level are averaged over about 0.1 eV.", "A label such as Pt1 counts that element's sites, in the structure's order.", "The formation energy is relative to bcc Ba, hcp Mg, fcc Pt and hcp Zn.", "Our list of phases has no other structure of this formula, so none was compared."], "values": {"formation_energy_eV_per_atom": -0.729, "energy_above_hull_meV_per_atom": 41, "cohesive_energy_eV_per_atom": 4.02, "band_gap_eV": 0.0, "states_at_fermi_level_per_eV_per_atom": 0.33, "unenhanced_sommerfeld_coefficient_mJ_per_K2_per_mol_of_atoms": 0.77, "density_g_per_cm3": 10.09, "volume_Å3_per_atom": 20.98, "magnetic_order": "none", "formation_energy_with_spin_orbit_eV_per_atom": -0.691, "band_gap_with_spin_orbit_eV": 0.0, "states_at_fermi_level_with_spin_orbit_per_eV_per_atom": 0.29, "dimensions_of_bonding": 3, "is_polar": false, "nearest_neighbours_Å": {"Pt–Zn": 2.56, "Mg–Pt": 2.66, "Ba–Zn": 3.36}, "neighbours": {"Ba": "6 Zn (4 at 3.36 and 2 at 3.59 Å), 8 Pt (4 at 3.38 and 4 at 3.41 Å) and 2 Mg at 3.59 Å", "Mg": "4 Pt at 2.66 Å, 4 Zn at 3.10 Å and 4 Ba at 3.59 Å [distorted cuboctahedron]", "Pt1 and Pt2": "4 Zn at 2.56 Å, 4 Pt at 3.10 Å and 4 Ba at 3.41 Å [distorted cuboctahedron]", "Pt3": "3 Zn (1 at 2.63 and 2 at 2.66 Å), 2 Mg at 2.66 Å and 4 Ba at 3.38 Å", "Zn1": "4 Pt at 2.66 Å, 4 Mg at 3.10 Å and 4 Ba at 3.59 Å [distorted cuboctahedron]", "Zn2": "5 Pt (4 at 2.56 and 1 at 2.63 Å) and 4 Ba at 3.36 Å"}, "lowest_mixture_of_other_formulas": [{"formula": "BaPtZn", "space_group": "P6_3/mmc", "share_of_atoms": 0.4, "formation_energy_eV_per_atom": -0.738, "structure_is_from": "OQMD"}, {"formula": "MgPt", "space_group": "P4/mmm", "share_of_atoms": 0.2, "formation_energy_eV_per_atom": -0.912, "structure_is_by_analogy": true}, {"formula": "BaPt3Zn2", "space_group": "P6/mmm", "share_of_atoms": 0.2, "formation_energy_eV_per_atom": -0.799, "structure_is_from": "Alexandria"}, {"formula": "BaPt2Zn3", "space_group": "Cmcm", "share_of_atoms": 0.2, "formation_energy_eV_per_atom": -0.664, "structure_is_from": "Alexandria"}], "energy_above_that_mixture_meV_per_atom": 41}, "structure": {"cell": {"a": 4.387, "c": 10.904}, "sites": [["Ba", "2g", 0, 0.5, 0.2608], ["Mg", "1a", 0, 0, 0], ["Pt", "1c", 0.5, 0.5, 0.5], ["Pt", "1d", 0, 0, 0.5], ["Pt", "2g", 0, 0.5, 0.8626], ["Zn", "1b", 0.5, 0.5, 0], ["Zn", "2g", 0, 0.5, 0.6217]], "relaxed_in": "r²SCAN", "before_relaxation": {"source": "a calculated one from the Alexandria database", "space_group": "P-4m2", "cell": {"a": 4.415, "c": 11.075}, "sites": [["Ba", "2g", 0, 0.5, 0.2595], ["Mg", "1a", 0, 0, 0], ["Pt", "1c", 0.5, 0.5, 0.5], ["Pt", "1d", 0, 0, 0.5], ["Pt", "2g", 0, 0.5, 0.8626], ["Zn", "1b", 0.5, 0.5, 0], ["Zn", "2g", 0, 0.5, 0.6236]]}}, "notes_on_the_results": {"notes": ["No lower state came from starting with parallel spins."]}, "run_times": {"relaxation_and_ground_state": ["The learned potential PET-MAD, first guess at the structure, which DFT may not use (10 atoms): 10 s on 4 vCPUs (Intel Xeon).", "Our DFT code, r²SCAN single point, 5 runs (10 atoms): from 14 s (144 k-points, light settings) to 27 s (432 k-points) on 4 vCPUs (AMD EPYC), summing to 1.7 min.", "Our DFT code, r²SCAN relaxation, 2 runs (10 atoms): 11 s (196 k-points, 5 steps) and 14 s (432 k-points, 4 steps) on 16 vCPUs (AMD EPYC).", "Our DFT code, r²SCAN single point with band energies (10 atoms, 256 k-points, bands at 121 k-points): 14 s on 16 vCPUs (AMD EPYC).", "Our DFT code, r²SCAN single point with density of states (10 atoms, 147 k-points, 1,176-point k-mesh for the density of states): 17 s on 16 vCPUs (Intel Xeon).", "Our DFT code, r²SCAN+SOC single point with density of states (10 atoms, 147 k-points, 1,176-point k-mesh for the density of states): 47 s on 16 vCPUs (AMD EPYC).", "Together these used 35 vCPU-minutes."]}}